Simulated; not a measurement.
{"formula": "Ba2Ga5Ge", "space_group": "Cmcm", "property": "Bader charges", "method": {"name": "r²SCAN, with Bader's analysis of the density", "program": "our DFT code", "known_error": "In our tests on over 100 crystals, our DFT code's and VASP's mean charges of an element differed by 0.01 e in the median, and by about 0.3 e at most, in perchlorates, where our DFT code's match a calculation with all the electrons."}, "notes": ["Sites are numbered by element in the order of the structure's list, and are given only where an element's atoms differ by 0.05 e or more.", "A Bader charge is not an oxidation state: in a salt it's usually smaller, and in an alloy it also counts how the atoms share the space.", "Our own script averages the atoms' charges, and gives any maximum of the density on a bond between two like atoms of a non-metal or metalloid to those atoms.", "Electrons between the atoms, as in an electride, count as an atom's unless the density has a maximum there."], "values": {"mean_charges_e": {"Ba": 1.22, "Ga": -0.3, "Ge": -0.96}, "charges_of_unlike_sites_e": {"Ga1": -0.26, "Ga2": -0.31, "Ga3": -0.31}, "mean_basin_volumes_Å3": {"Ba": 26.9, "Ga": 23.2, "Ge": 30.1}}, "structure": {"cell": {"a": 4.583, "b": 19.388, "c": 9.014}, "sites": [["Ba", "4a", 0, 0, 0], ["Ba", "4c", 0, 0.2095, 0.25], ["Ga", "4c", 0, 0.4305, 0.25], ["Ga", "8f", 0, 0.1683, 0.6135], ["Ga", "8f", 0, 0.3629, 0.5039], ["Ge", "4c", 0, 0.569, 0.25]], "relaxed_in": "r²SCAN", "starting_structure": "a calculated one from the Alexandria database"}, "ground_state": {"method": "r²SCAN", "program": "our DFT code", "energy_above_hull_meV_per_atom": 67, "magnetic_order": "none"}, "run_times": {"this_property": ["Our DFT code, r²SCAN single point with Bader charges (16 atoms, 270 k-points): 39 s on 16 vCPUs (Intel Xeon)."]}}